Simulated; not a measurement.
{"formula": "Sr2Al", "space_group": "I4/mmm", "property": "relaxed structure and formation energy", "method": {"name": "r²SCAN", "program": "dft", "known_error": "On layered and molecular crystals in our tests, it missed measured formation enthalpies by 0.09 eV per atom on average, and without dispersion forces made volumes 4% too large. Its competing phases and elements may have used any of our builds. Put on one zero, their energies agreed within 0.13 meV per atom in nine of ten, but about one magnetic run in fifty ended in another state."}, "notes": ["A learned potential took the relaxation's first steps, and DFT finished it. No distortion of lower symmetry was looked for, except any that an order of spins or orbitals brings, so the crystal may be unstable against one.", "The states at the Fermi level are averaged over about 0.1 eV."], "caution": "Some of these results are doubtful; see the notes after them.", "values": {"formation_energy_eV_per_atom": null, "cohesive_energy_eV_per_atom": 2.5, "band_gap_eV": 0.0, "states_at_fermi_level_per_eV_per_atom": 0.44, "unenhanced_sommerfeld_coefficient_mJ_per_K2_per_mol_of_atoms": 1.04, "density_g_per_cm3": 2.87, "volume_Å3_per_atom": 39.05, "magnetic_order": "antiferromagnetic", "kind_of_order_is_decided_in_this_method": true, "net_moment_μB_per_formula_unit": 0.0, "dimensions_of_bonding": 2, "is_polar": false, "nearest_neighbours_Å": {"Sr–Al": 3.42}, "neighbours": {"Sr": "4 Al at 3.42 Å and 5 Sr (1 at 3.89 and 4 at 3.98 Å)", "Al": "8 Sr at 3.42 Å [cube]"}, "shortest_distances_of_other_pairs_Å": {"Al–Al": 3.98}, "energy_above_hull_meV_per_atom": null}, "structure": {"cell": {"a": 3.977, "c": 14.812}, "sites": [["Sr", "4e", 0, 0, 0.3687], ["Al", "2a", 0, 0, 0]], "relaxed_in": "r²SCAN", "before_relaxation": {"source": "a calculated one from the Alexandria database", "space_group": "I4/mmm", "cell": {"a": 4.012, "c": 14.233}, "sites": [["Sr", "4e", 0, 0, 0.3673], ["Al", "2a", 0, 0, 0]]}}, "notes_on_the_results": {"notes": ["The energy above the hull has no value, since the competing phases weren't searched for spins that no one atom holds, which could lower them too. Nor were the elements, so the formation energy, which such spins could change by much of its size, has no value either. Another structure of this formula, one from Alexandria in space group C2/m, lies 53 meV per atom below the crystal's state without spin.", "The strongest bonds, judged by their lengths, form layers, and the shortest contact between those is Sr–Sr at 4.50 Å.", "The spin density's absolute value adds up to 0.76 μB per formula unit, and the moments within atomic spheres, without their signs, to 0.16. Before it's relaxed, this state lies 4.2 meV per atom below the one without spin, and 4.1 on a finer k-mesh. DFT often gives a metal weak moments that the real one lacks, so this one's may not be real.", "The Sr–Sr contact of 4.50 Å isn't counted as a bond, but is at most 5% longer than the bonds in Sr metal, so the crystal's bonding may well be three-dimensional after all."]}, "run_times": {"relaxation_and_ground_state": ["The learned potential PET-MAD, first guess at the structure, which DFT may not use (3 atoms): 14 s on 4 vCPUs (AMD EPYC).", "r²SCAN single point, 3 runs (3 atoms): from 8 s (72 k-points, spin-polarised) to 11 s (400 k-points, spin-polarised, light settings) on 4 vCPUs (Intel Xeon), summing to 28 s.", "r²SCAN relaxation (3 atoms, 400 k-points, spin-polarised, 5 steps): 17 s on 4 vCPUs (Intel Xeon).", "r²SCAN relaxation (3 atoms, 1,728 k-points, 5 steps): 16 s on 16 vCPUs (Intel Xeon).", "r²SCAN single point, 16 runs: from 8 s (3 atoms, 200 k-points, light settings) to 1.9 min (6 atoms, 2,304 k-points, spin-polarised) on 4 vCPUs (Intel Xeon), summing to 6.5 min.", "r²SCAN relaxation, 2 runs (6 atoms, spin-polarised): 26 s (243 k-points, 5 steps) and 73 s (864 k-points, 4 steps) on 4 vCPUs (Intel Xeon).", "r²SCAN single point with band energies (6 atoms, 864 k-points, bands at 111 k-points, spin-polarised): 55 s on 4 vCPUs (Intel Xeon).", "Together these used 44 vCPU-minutes."]}}